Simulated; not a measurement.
{"formula": "NiIr5Ga4", "space_group": "P4/mmm", "property": "Bader charges", "method": {"name": "r²SCAN, with Bader's analysis of the density", "program": "our DFT code", "known_error": "In our tests on over 100 crystals, our DFT code's and VASP's mean charges of an element differed by 0.01 e in the median, and by about 0.3 e at most, in perchlorates, where our DFT code's match a calculation with all the electrons."}, "notes": ["Sites are numbered by element in the order of the structure's list, and are given only where an element's atoms differ by 0.05 e or more.", "A Bader charge is not an oxidation state: in a salt it's usually smaller, and in an alloy it also counts how the atoms share the space.", "Our own script averages the atoms' charges, and gives any maximum of the density on a bond between two like atoms of a non-metal or metalloid to those atoms.", "Electrons between the atoms, as in an electride, count as an atom's unless the density has a maximum there.", "The values leave out spin–orbit coupling.", "The remaining notes are on the crystal's structure and ground state.", "r²SCAN can give a metal moments that are too large, or that the real one lacks, and can choose the wrong order."], "caution": "The crystal's structure or ground state is in some doubt; see the notes after the results.", "structure": {"cell": {"a": 3.018, "c": 14.917}, "sites": [["Ni", "1a", 0, 0, 0], ["Ir", "1d", 0.5, 0.5, 0.5], ["Ir", "2h", 0.5, 0.5, 0.0968], ["Ir", "2h", 0.5, 0.5, 0.2986], ["Ga", "2g", 0, 0, 0.1925], ["Ga", "2g", 0, 0, 0.3978]], "relaxed_in": "r²SCAN", "starting_structure": "a calculated one from the Alexandria database"}, "values": {"mean_charges_e": {"Ni": 0.4, "Ir": -0.79, "Ga": 0.89}, "charges_of_unlike_sites_e": {"Ir1": -0.87, "Ir2": -0.67, "Ir3": -0.87}, "mean_basin_volumes_Å3": {"Ni": 9.5, "Ir": 17.6, "Ga": 9.6}}, "ground_state": {"method": "r²SCAN", "program": "our DFT code", "energy_above_hull_meV_per_atom": 30, "magnetic_order": "ferromagnetic", "kind_of_order_is_decided_in_this_method": false}, "notes_on_the_results": {"notes": ["The remaining notes are on the crystal's structure and ground state.", "The magnetic order is undecided, since the lowest states are too close to rank with confidence."]}, "run_times": {"this_property": ["Our DFT code, r²SCAN single point with Bader charges (10 atoms, 676 k-points, spin-polarised): 31 s on 16 vCPUs (AMD EPYC)."]}}